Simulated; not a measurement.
{"formula": "Sr2MnNbO6", "space_group": "C2/m", "property": "altermagnetism and spin splitting", "method": {"name": "r²SCAN+U (U = 1.7 eV on Mn)", "program": "dft", "known_error": "Its classing of a given order agreed with a second analysis for all 137 antiferromagnets in our tests, so it is as sure as the calculated order and structure."}, "notes": ["These values belong to the calculated collinear order, which may well not be the real one, and another order would have others.", "The remaining notes are on the crystal's structure and ground state.", "In our tests on oxides, the gap in r²SCAN with a U missed measured ones by 0.5 eV on average, and was about as often too wide as too narrow.", "r²SCAN+U can choose the wrong magnetic order, or give one to a crystal that really has none."], "structure": {"cell": {"a": 7.74, "b": 7.836, "c": 5.644, "beta": 132.85}, "sites": [["Sr", "4g", 0, 0.2473, 0], ["Mn", "2c", 0, 0, 0.5], ["Nb", "2d", 0, 0.5, 0.5], ["O", "4h", 0, 0.2463, 0.5], ["O", "4i", 0.2093, 0, 0.4276], ["O", "4i", 0.3013, 0, 0.0305]], "relaxed_in": "r²SCAN+U (U = 1.7 eV on Mn)", "starting_structure": "a calculated one from the Materials Project"}, "values": {"is_altermagnet": false, "largest_spin_moment_within_a_sphere_μB": 3.3}, "ground_state": {"method": "r²SCAN+U", "program": "dft", "energy_above_hull_meV_per_atom": 0, "magnetic_order": "antiferromagnetic"}, "notes_on_the_results": {"notes": ["In the calculated order, spins are opposed in all of the Mn–Mn pairs at 5.51 Å and in all at 5.64 Å. The real crystal's pattern can be another.", "It isn't an altermagnet, since a translation takes one spin's atoms to the other's, which makes the two spins' bands the same at every k-point. None of the orders that were searched is one."]}}